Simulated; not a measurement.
{"formula": "BaY2Zn6", "space_group": "P6/mmm", "property": "optical response and colour of a metal", "method": {"name": "r²SCAN", "program": "dft", "known_error": "In our tests on 21 metals, its reflectance near 633 nm missed the measured one by 4 percentage points in the median, but by 19 to 28 in copper, TiN and AuAl₂, and in an earlier test by 38 in VN."}, "notes": ["The spectrum is that of independent particles, without local fields or spin–orbit coupling. The free electrons' damping isn't calculated, but taken as 0.1 eV. The transitions between bands are smeared by 0.1 eV, and their lifetimes, which would smooth peaks and dips, are left out.", "A reflectance is a flat surface's at normal incidence, and the colour is that of its mirror reflection in daylight. They and ε are means over polarisations. The film is free-standing and has that mean ε, and the sunlight is AM1.5G. The sphere is far smaller than the wavelength, and a value for a range is a mean over photon energy.", "The lowest plasmon is taken as the first energy at which ε₁ rises through zero with an ε₂ under 2, or under 5 if that zero is sharp. The strongest peak of energy loss can lie far higher. Over 8 eV ε₁ often grazes zero, so the plasmon can be many eV wide, and another zero could have counted. Its energy hasn't been tested against measurement."], "values": {"unscreened_plasma_energy_of_free_electrons_eV": 4.22, "least_unscreened_plasma_energy_over_polarisations_eV": 3.91, "polarisation_of_plasmon_and_onset": "along c", "lowest_plasmon_eV": 11.74, "interband_onset_eV": null, "reflectance_percent": {"450 nm": 42, "550 nm": 49, "633 nm": 62, "650 nm": 64}, "permittivity_at_633_nm": {"ε1": -6.7, "ε2": 9.7}, "interband_ε2": {"0.5 eV": 82, "0.75 eV": 52, "1 eV": 39, "1.25 eV": 24, "1.5 eV": 16, "2 eV": 9.4, "3 eV": 8.6, "5 eV": 6.0}, "plasmonic_quality_−ε1/ε2_at_633_nm": 0.69, "colour_CIELAB": {"L*": 77, "a*": 6, "b*": 10, "C*": 11}, "sunlight_absorbed_by_an_opaque_piece_percent": 36, "daylight_through_a_10_nm_film_percent": 42, "width_of_hyperbolic_range_eV": 0.0, "absorption_of_a_small_sphere_in_water_um2_per_um3": {"400 to 700 nm": 27, "700 to 1350 nm": 5.1}, "mean_interband_ε2_from_800_to_2500_nm": 39}, "structure": {"cell": {"a": 7.895, "c": 3.651}, "sites": [["Ba", "1a", 0, 0, 0], ["Y", "2c", "1/3", "2/3", 0], ["Zn", "6k", 0.3443, 0, 0.5]], "relaxed_in": "r²SCAN", "starting_structure": "a guess, made by putting other elements into a known structure and scaling its cell"}, "ground_state": {"method": "r²SCAN", "program": "dft", "energy_above_hull_meV_per_atom": 104, "magnetic_order": "none"}, "notes_on_the_results": {"notes": ["The free electrons' plasma energy is 4.22 eV (3.9 across c and 4.8 along c). The plasmon is given for light polarised along c, where the crystal conducts best. That polarisation's ε₁ first rises through zero at 3.58 eV, but with an ε₂ of 6.1 that is too damped to count as a plasmon. The lowest zero that is sharp, or has little loss, is the plasmon at 11.74 eV.", "Up to 8 eV, the mean ε₂ of the transitions between bands has a local peak of 11 at 4.2 eV. For light polarised along c, the ε₂ of the transitions between bands is already over 1 at 0.3 eV, the lowest energy that is looked at, so no onset is given. A clear window, in which it stays under 1 just above the plasmon, is looked for only where the plasmon lies under 5 eV.", "At 633 nm, depending on the polarisation, it reflects 64% across c and 57% along c, a contrast of 6 points by the unrounded values.", "The absorption of a small sphere of it in water has no strong, clear peak between 0.5 and 5 eV, but rises to 82 μm² per μm³ by 5 eV. The sphere's plasmon needs ε₁ near −3.5 and a small ε₂.", "From 2.62 eV to 3.57 eV, ε₁ is negative for one polarisation and positive for another, and that is the widest of several such stretches. But to count as hyperbolic it has to be larger in size than ε₂ in both, and no such range is 0.05 eV wide. Within that stretch it comes nearest at 3.28 eV, where ε is 1.8 + 9.4i across c and −2.5 + 6.9i along c."]}, "run_times": {"this_property": ["r²SCAN single point with independent-particle optics (9 atoms, 432 k-points, 126 bands, k·p interpolation between the k-points): 81 s on 4 vCPUs (AMD EPYC)."]}}